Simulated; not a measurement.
{"formula": "C15H12CrN2O2S2", "space_group": "P-1", "property": "band gap", "method": {"name": "HSE06, without phonons or spin–orbit coupling, but for the values that name the coupling", "program": "dft", "known_error": ""}, "notes": ["Coordinates of k are in the reciprocal axes of the conventional cell."], "values": {"band_gap_eV": 3.05, "gap_type": "indirect", "valence_top_at": "zone-boundary point k = (0, 0, 0.5)", "conduction_bottom_at": "zone-boundary point k = (0.5, 0, 0)", "least_direct_gap_eV": 3.13, "least_direct_gap_at": "Γ", "band_gap_with_spin_orbit_eV": 3.05}, "structure": {"cell": {"a": 7.618, "b": 9.679, "c": 11.526, "alpha": 67.3, "beta": 85.83, "gamma": 67.87}, "sites": [["N", "2i", 0.0101, 0.1194, 0.3624], ["N", "2i", 0.0387, 0.7685, 0.8588], ["H", "2i", 0.0347, 0.5371, 0.2809], ["H", "2i", 0.1293, 0.2232, 0.9426], ["H", "2i", 0.1446, 0.4067, 0.0409], ["H", "2i", 0.1661, 0.3848, 0.5355], ["H", "2i", 0.2739, 0.1572, 0.4408], ["H", "2i", 0.291, 0.5672, 0.73], ["H", "2i", 0.3533, 0.5507, 0.0346], ["H", "2i", 0.4307, -0.0011, 0.8967], ["H", "2i", 0.4541, 0.0968, 0.6469], ["H", "2i", 0.426, 0.4001, 0.8659], ["H", "2i", 0.4814, 0.407, 0.7126], ["H", "2i", 0.4866, 0.3011, 0.4335], ["Cr", "2i", 0.0683, 0.1365, 0.7371], ["C", "2i", 0.0553, 0.1984, 0.2484], ["C", "2i", 0.0889, 0.3545, 0.7326], ["C", "2i", 0.1213, 0.874, 0.1596], ["C", "2i", 0.1327, 0.7522, 0.3827], ["C", "2i", 0.1766, 0.2284, 0.8508], ["C", "2i", 0.1944, 0.3131, 0.6356], ["C", "2i", 0.1964, 0.2709, 0.2415], ["C", "2i", 0.221, 0.3816, 0.127], ["C", "2i", 0.2944, 0.242, 0.3519], ["C", "2i", 0.3357, 0.1106, 0.8265], ["C", "2i", 0.3466, 0.1619, 0.6939], ["C", "2i", 0.3381, 0.4632, 0.1239], ["C", "2i", 0.4115, 0.3236, 0.3477], ["C", "2i", 0.4342, 0.4796, 0.7699], ["C", "2i", 0.4356, 0.4359, 0.2335], ["O", "2i", 0.2442, 0.8804, 0.0947], ["O", "2i", 0.2642, 0.6786, 0.4556], ["S", "2i", 0.1526, 0.9522, 0.6381], ["S", "2i", 0.1929, 0.8537, 0.8388]], "relaxed_in": "r²SCAN+rVV10", "starting_structure": "a measured one from the Crystallography Open Database"}, "ground_state": {"method": "r²SCAN+rVV10", "program": "dft", "energy_above_hull_meV_per_atom": 306, "band_gap_eV": 2.15, "magnetic_order": "none"}, "notes_on_the_results": {"notes": ["Spin–orbit coupling doesn't change the gap in r²SCAN on this structure, and so is taken not to change HSE06's.", "The remaining notes are on the crystal's structure and ground state.", "Its volume ends 5% smaller than in the measured structure from which it began. The calculation leaves out thermal and zero-point expansion."]}, "run_times": {"this_property": ["HSE06 single point with band energies (68 atoms, 12 k-points, bands at 6 k-points): 28 s on 32 vCPUs (AMD EPYC).", "r²SCAN single point, 2 runs (68 atoms): 6 s (18 k-points) and 14 s (60 k-points) on 16 vCPUs (AMD EPYC).", "r²SCAN single point with band energies, 2 runs (68 atoms, 18 k-points): 11 s (bands at 33 k-points) and 21 s (bands at 95 k-points) on 16 vCPUs (AMD EPYC).", "r²SCAN+SOC single point with band energies (68 atoms, 18 k-points, with a search for the band edges over many further k-points): 76 s on 16 vCPUs (Intel Xeon).", "Together these used 49 vCPU-minutes.", "Of these, the runs added for a study of the band edges with spin–orbit coupling (methods run: r²SCAN, r²SCAN+SOC) used 34 vCPU-minutes.", "A calculation may also rest on runs that weren't added for it."]}}